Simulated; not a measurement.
{"formula": "CdTe", "space_group": "F-43m", "property": "surface energy and band edges", "of": {"face": "(2 1 1)", "terminations": ["half a plane of CdTe, with CdTe at 1.33 Å beneath it as cut", "half a plane of CdTe, with CdTe at 1.33 Å beneath it as cut"]}, "method": {"name": "r²SCAN+rVV10 on a slab", "program": "dft"}, "notes": ["The cut leaves half of one plane on each side, and a face that ends in a whole plane can have very different values. The measurements needn't be of this ending.", "The cut breaks 7.7 Cd–Te (2.82 Å) bonds per nm², for the two new faces together.", "The slab's two sides end in the same planes, but their atoms may lie differently, so its energy and stress are their means, and any pair of numbers has one for each.", "The slab is bare and stoichiometric. A learned potential (PET-OMat) chose its cut.", "The values leave out spin–orbit coupling.", "The remaining notes are on the crystal's structure and ground state.", "Without spin–orbit coupling, a narrow gap in r²SCAN+rVV10 of a compound of Sb, Te, Hg or Tl can be too wide as well as too narrow.", "With spin–orbit coupling a gap in r²SCAN+rVV10 is usually too narrow, so it needn't be nearer the real one than the gap without."], "caution": "Some of these results are doubtful; see the notes after them.", "values": {"mean_surface_energy_J_per_m2": null, "ionisation_energy_eV": null, "electron_affinity_eV": null}, "structure": {"cell": {"a": 6.52}, "sites": [["Cd", "4a", 0, 0, 0], ["Te", "4c", 0.25, 0.25, 0.25]], "relaxed_in": "r²SCAN+rVV10", "starting_structure": "a measured one from the Crystallography Open Database", "slab": {"atoms": 64, "thickness_A": 21.3, "surface_cell": {"a": 9.22, "b": 11.29, "gamma": 90.0}}}, "measured": ["The measured ionisation energy is 5.78 eV, on the (110) face (quoted by Ye, arXiv:1603.01428, 2016).", "The measured electron affinity is 4.28 eV (quoted by Devi et al., Beilstein Journal of Nanotechnology, 2025).", "A measured value depends on the face, and on how clean and flat the surface was."], "ground_state": {"method": "r²SCAN+rVV10", "program": "dft", "energy_above_hull_meV_per_atom": 0, "magnetic_order": "none"}, "notes_on_the_results": {"notes": ["As cut, the slab has an electric field inside, from a polar cut or from charge that passes between its sides, and it wasn't relaxed. Another termination of this face needn't have one. Such a field tilts a slab's levels, and makes its energy depend on its thickness. So its figures are unreliable, and none is given as a value."], "on_the_method": {"known_error": "None applies, since it gives no value."}}, "run_times": {"this_property": ["The learned potential PET-OMat, screening and relaxations of candidate slabs, 4 runs (at most 128 atoms): from 16 s (1 face) to 38 s (7 faces) on 16 vCPUs, summing to 2.1 min.", "r²SCAN+rVV10 relaxation in a fixed cell, 4 runs (cell with vacuum): from 67 s (14 atoms, 12 k-points, 4 steps) to 2.7 min (28 atoms, 9 k-points, 3 steps) on 16 vCPUs (AMD EPYC), summing to 7.3 min.", "r²SCAN+rVV10 single point, 10 runs: from 6 s (4 atoms, 128 k-points) to 2.9 min (20 atoms, 16 k-points, cell with vacuum) on 4 vCPUs (AMD EPYC), summing to 9.1 min.", "r²SCAN+rVV10 single point, 9 runs: from 19 s (2 atoms, 3,168 k-points) to 13 min (28 atoms, 72 k-points, cell with vacuum) on 16 vCPUs, summing to 32 min.", "r²SCAN+rVV10 single point (64 atoms, 30 k-points, cell with vacuum): 13 min on 32 vCPUs (AMD EPYC).", "r²SCAN+rVV10 single point with band energies, 2 runs (cell with vacuum): 88 s (20 atoms, 20 k-points, bands at 22 k-points) and 2.6 min (28 atoms, 16 k-points, bands at 16 k-points) on 16 vCPUs (AMD EPYC).", "r²SCAN+rVV10 single point with band energies, 2 runs (2 atoms, bands at 1 k-point): 3 s (5×5×5 k-mesh) and 4 s (6×6×6 k-mesh) on 4 vCPUs (AMD EPYC).", "HSE06 single point, 3 runs: from 14 s (2 atoms, 6×6×6 k-mesh) to 3.5 min (20 atoms, 4 k-points, cell with vacuum) on 16 vCPUs, summing to 6.3 min.", "Together these used 21 vCPU-hours.", "These runs were for 5 cuts of its faces together."]}}